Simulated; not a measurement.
{"formula": "La2RhIn8", "space_group": "P4/mmm", "property": "shifts of the vibrations at Γ with pressure", "method": {"name": "harmonic modes at Γ, from force constants by perturbation theory in r²SCAN, in cells with 2% less and more volume, with the shape and atoms relaxed", "program": "The DFT code, with our own scripts for the modes and their slopes", "known_error": "In our only test on a metal, Sb, the slope was nearly twice the measured one, while in 14 insulators without moments, half of 62 measured slopes, all under 10 cm⁻¹ per GPa, were met within 0.4."}, "notes": ["A Grüneisen parameter is −d ln ν/d ln V, and a slope is that times the frequency over the bulk modulus, both at zero pressure and 0 K.", "In our tests, two codes' Grüneisen parameters differed by up to 0.15 for lines above 170 cm⁻¹, and mostly by up to 0.4 for those from 90 to 150, and none under 90 was compared. For a line near 90 cm⁻¹ that pressure softens fast, they were −5.9 and −4.4.", "In our tests on 20 non-magnetic metals in r²SCAN, 1.5 times the k-points along each axis changed the highest line's Grüneisen parameter by 3% or less in 18, and by 10 and 14% in the other two.", "The k-points can move a metal's low modes far: in our tests a denser mesh raised one by half in one metal, and made a large imaginary one real in another."], "caution": "Some of these results are doubtful; see the notes after them.", "values": {"highest_mode_slope_cm-1_per_GPa": 5.7, "highest_mode_gruneisen_parameter": 2.13, "least_gruneisen_parameter_of_modes_from_50_cm-1": 1.1, "modes": [{"frequency_cm-1": 50, "symmetry": "Eg", "allowed_in": "Raman", "gruneisen_parameter": 1.5, "slope_cm-1_per_GPa": 1.2, "kinetic_energy_and_motion": "In 84%, La 16%"}, {"frequency_cm-1": 55, "symmetry": "Eu", "allowed_in": "infrared", "gruneisen_parameter": 1.9, "slope_cm-1_per_GPa": 1.6, "kinetic_energy_and_motion": "In 90%"}, {"frequency_cm-1": 70, "symmetry": "A1g", "allowed_in": "Raman", "gruneisen_parameter": 2.4, "slope_cm-1_per_GPa": 2.6, "kinetic_energy_and_motion": "In 100%"}, {"frequency_cm-1": 72, "symmetry": "A2u", "allowed_in": "infrared", "gruneisen_parameter": 2.6, "slope_cm-1_per_GPa": 2.9, "kinetic_energy_and_motion": "In 87%"}, {"frequency_cm-1": 75, "symmetry": "Eu", "allowed_in": "infrared", "gruneisen_parameter": 2.2, "slope_cm-1_per_GPa": 2.6, "kinetic_energy_and_motion": "In 78%, La 21%"}, {"frequency_cm-1": 77, "symmetry": "Eg", "allowed_in": "Raman", "gruneisen_parameter": 1.8, "slope_cm-1_per_GPa": 2.1, "kinetic_energy_and_motion": "In 79%, La 21%"}, {"frequency_cm-1": 86, "symmetry": "B2u", "allowed_in": "neither Raman nor infrared", "gruneisen_parameter": 2.0, "slope_cm-1_per_GPa": 2.7, "kinetic_energy_and_motion": "In 100%"}, {"frequency_cm-1": 87, "symmetry": "A2u", "allowed_in": "infrared", "gruneisen_parameter": 2.0, "slope_cm-1_per_GPa": 2.7, "kinetic_energy_and_motion": "In 80%"}, {"frequency_cm-1": 92, "symmetry": "Eu", "allowed_in": "infrared", "gruneisen_parameter": 1.6, "slope_cm-1_per_GPa": 2.4, "kinetic_energy_and_motion": "In 91%"}, {"frequency_cm-1": 94, "symmetry": "B2u", "allowed_in": "neither Raman nor infrared", "gruneisen_parameter": 1.9, "slope_cm-1_per_GPa": 2.8, "kinetic_energy_and_motion": "In 100%"}, {"frequency_cm-1": 102, "symmetry": "Eu", "allowed_in": "infrared", "gruneisen_parameter": 1.5, "slope_cm-1_per_GPa": 2.4, "kinetic_energy_and_motion": "In 86%"}, {"frequency_cm-1": 108, "symmetry": "A1g", "allowed_in": "Raman", "gruneisen_parameter": 2.0, "slope_cm-1_per_GPa": 3.4, "kinetic_energy_and_motion": "La 87%"}, {"frequency_cm-1": 121, "symmetry": "Eg", "allowed_in": "Raman", "gruneisen_parameter": 1.9, "slope_cm-1_per_GPa": 3.5, "kinetic_energy_and_motion": "In 88%"}, {"frequency_cm-1": 138, "symmetry": "A2u", "allowed_in": "infrared", "gruneisen_parameter": 2.1, "slope_cm-1_per_GPa": 4.5, "kinetic_energy_and_motion": "La 57%, In 34%"}, {"frequency_cm-1": 145, "symmetry": "Eu", "allowed_in": "infrared", "gruneisen_parameter": 1.9, "slope_cm-1_per_GPa": 4.2, "kinetic_energy_and_motion": "La 51%, In 38%"}, {"frequency_cm-1": 148, "symmetry": "B1g", "allowed_in": "Raman", "gruneisen_parameter": 1.1, "slope_cm-1_per_GPa": 2.4, "kinetic_energy_and_motion": "In 100%"}, {"frequency_cm-1": 150, "symmetry": "A2u", "allowed_in": "infrared", "gruneisen_parameter": 2.1, "slope_cm-1_per_GPa": 4.8, "kinetic_energy_and_motion": "Rh 68%, In 29%"}, {"frequency_cm-1": 152, "symmetry": "Eg", "allowed_in": "Raman", "gruneisen_parameter": 1.9, "slope_cm-1_per_GPa": 4.4, "kinetic_energy_and_motion": "La 51%, In 49%"}, {"frequency_cm-1": 170, "symmetry": "A1g", "allowed_in": "Raman", "gruneisen_parameter": 1.29, "slope_cm-1_per_GPa": 3.4, "kinetic_energy_and_motion": "In 87%"}, {"frequency_cm-1": 174, "symmetry": "Eu", "allowed_in": "infrared", "gruneisen_parameter": 2.13, "slope_cm-1_per_GPa": 5.7, "kinetic_energy_and_motion": "Rh 48%, In 47%"}], "bulk_modulus_GPa": 64, "percent_change_of_axes_for_1_percent_of_volume": {"a": 0.33, "c": 0.34}}, "structure": {"cell": {"a": 4.72, "c": 12.443}, "sites": [["La", "2g", 0, 0, 0.3055], ["Rh", "1a", 0, 0, 0], ["In", "2e", 0, 0.5, 0.5], ["In", "2h", 0.5, 0.5, 0.3055], ["In", "4i", 0, 0.5, 0.1177]], "relaxed_in": "r²SCAN", "starting_structure": "a measured one from the Crystallography Open Database"}, "ground_state": {"method": "r²SCAN", "program": "dft", "energy_above_hull_meV_per_atom": 1, "magnetic_order": "none"}, "notes_on_the_results": {"notes": ["If it's really a metal, free electrons largely hide the infrared lines.", "A separate calculation of its harmonic spectrum, by frozen waves, found no imaginary mode at its own wavevectors."]}, "run_times": {"this_property": ["r²SCAN relaxation in a fixed cell, 5 runs (11 atoms, 324 k-points): from 10 s (1 step) to 22 s (4 steps) on 16 vCPUs (AMD EPYC), summing to 83 s.", "r²SCAN DFPT Γ-point phonons with their ground state, 3 runs (11 atoms, 324 k-points): 14 to 15 min each on 16 vCPUs (AMD EPYC), summing to 43 min.", "Together these used 12 vCPU-hours."]}}